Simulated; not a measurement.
{"material": "AlN with Mg on 8.33% of the cation sites and Hf on 8.33% of the cation sites, as a (0001) film at +3% biaxial strain", "series": ["AlN with 4 Mg on cation sites and 4 X on cation sites, in a cell of 48 formula units, as a film at +3% strain: the element X changes", "AlN with 4 Mg on cation sites and 4 Hf on cation sites, in a cell of 48 formula units, as a film: the strain changes", "AlN with 4 X on cation sites and 4 Hf on cation sites, in a cell of 48 formula units, as a film at +3% strain: the element X changes", "AlN with n Mg on cation sites and n Hf on cation sites, in a cell of 48 formula units, as a film at +3% strain: the number n changes"], "method": "Plane-wave PAW DFT in our DFT code, with static nuclei, in a neutral periodic cell of 48 formula units, Al40Mg4Hf4N48. Structures were searched with the learned potential PET-MAD, which also proposed the steps, and relaxed on r²SCAN+rVV10's forces at the k-point (¼, ¼, ¼). Values in r²SCAN, PBEsol and LDA are each relaxed again in that functional, on its own lattice, and HSE06's are single points on the r²SCAN+rVV10 structures. Energies, gaps and charges are taken on four k-points that include Γ, after a search for lower electronic states, which also tries spin in the main method, and in the others if the gap is narrow. A gap is between the last filled and the first empty level there, a defect's included. The smooth cutoff is centred at 570 eV, or 510 eV in HSE06. The film is a bulk cell with no surfaces, whose plane is held at this strain from the same composition's stress-free wurtzite phase (positive is tensile). Its height is free. The cations are in one fixed quasi-random arrangement. Coordinations are Hoppe's effective ones, with their weighted bond lengths. The dopants' and vacancies' sites aren't searched again in the reversed state, so it can differ in energy. Uniform reversal is a climbing elastic band on which the columns of atoms along c are held in step. The atoms are otherwise free. A barrier is its top over the starting state. That top wasn't tested for a second unstable direction, so a lower way may lie beside it. The polarisation is half the charge that a reversal moves along c, by Berry phases. Those phases, and the images' and the reversed state's energies, are at (¼, ¼, ¼). The steepest slope is the field along c at which the band's own path would run downhill throughout. Nothing is relaxed in a field, so it only estimates the intrinsic coercive field. Real films switch by nuclei and moving walls, at lower fields. The free path holds no atoms, and its barrier depends on the cell's size. It was searched with PET-MAD, on which its way between the saddles rests. The other methods have only the saddle that is highest in the main one.", "known_errors": ["The checks against measurements give mean differences, for r²SCAN+rVV10 unless another method is named. Our marks were set beforehand. A value's is in brackets, and changes between compositions or stresses have to be within 50% of their size, with 80% going the right way.", "The polarisation, against the remanent one of AlScN, AlBN, AlYN, AlGdN, GaScN and ZnMgO films: 7% off on 15 values (mark 10%); the changes are 37% off; 6 of 6 go the right way. This met our marks.", "The steepest slope of a uniform reversal's energy against its polarisation, in stress-free cells, against alloy films' coercive fields: 4.0 times as large on 9 values (mark 50%). This missed our marks. In clamped AlScN it's 6 times. Films switch by nuclei and moving walls.", "That slope's relative changes, against those of coercive fields: the changes are 39% off; 12 of 14 go the right way. This met our marks.", "Barriers have no measured values. Other dopants weren't checked, nor the effects of vacancies.", "VASP's r²SCAN+rVV10 differs by 1% on 6 barriers (of 228 meV per formula unit on average).", "In undoped crystals, on 24 barriers (of 409 meV per formula unit on average), the differences from the RPA are 3% for r²SCAN+rVV10, 4% for r²SCAN, 8% for PBEsol, 4% for LDA and 2% for HSE06.", "The free path is searched twice, the second time harder, and the lower sound one is kept. ", "Our DFT code warns that the Berry phases' mesh is coarse, but 2×2×4 k-points changed 7 polarisations by 0.2% at most.", "Another quasi-random arrangement of the dopants changed 12 uniform barriers by 4% on average, and 19 meV per formula unit at most."], "starting_state": {"r²SCAN+rVV10": {"a_A": 3.266, "c_A": 4.869, "c_over_a": 1.491, "mean_u": 0.3983, "least_and_most_buckling_of_a_column_A": [0.26, 0.56], "volume_per_cation_site_A3": 22.49, "by_element": {"Al": {"coordination": 3.9, "bond_A": 1.921, "bader_charge_e": 2.49}, "Mg": {"coordination": 4.0, "bond_A": 2.089, "bader_charge_e": 1.7}, "Hf": {"coordination": 4.1, "bond_A": 2.066, "bader_charge_e": 2.35}, "N": {"coordination": 3.9, "bond_A": 1.94, "bader_charge_e": -2.42}}, "mean_stress_in_the_plane_GPa": 10.7}, "gap_eV": {"r²SCAN+rVV10": 3.05, "HSE06": 3.83}}, "uniform_reversal": {"by the layered hexagonal structure": {"motion": "Each buckled layer flattens, and buckles the other way.", "barrier_meV_per_formula_unit": {"r²SCAN+rVV10": 132.9, "r²SCAN": 141.6, "PBEsol": 106.3, "LDA": 102.3, "HSE06": 135.3}, "polarisation_uC_per_cm2": {"r²SCAN+rVV10": 107.2, "r²SCAN": 107.7, "PBEsol": 104.8, "LDA": 105.9}, "steepest_slope_as_a_field_there_and_back_MV_per_cm": {"r²SCAN+rVV10": [15.7, 15.6], "r²SCAN": [16.6, 16.4], "PBEsol": [13.0, 12.8], "LDA": [12.9, 12.8]}, "reversed_state's_energy_meV_per_formula_unit": {"r²SCAN+rVV10": 0.2, "r²SCAN": 0.5, "PBEsol": 0.4, "LDA": 0.0}, "r²SCAN+rVV10": {"anions'_mean_travel_against_the_cations_A": 0.982, "effective_charge_of_an_anion_over_that_travel_e": -3.06, "images": {"charge_switched_uC_per_cm2": [0.0, 8.3, 19.5, 32.8, 50.0, 75.0, 107.0, 137.5, 162.0, 180.7, 194.2, 205.6, 214.3], "energy_meV_per_formula_unit": [0.0, 8.3, 31.0, 60.0, 91.3, 120.8, 132.9, 121.8, 94.3, 61.0, 31.9, 8.9, 0.2], "largest_force_left_eV_per_A": 0.03}}, "top": {"r²SCAN+rVV10": {"a_A": 3.266, "c_A": 4.324, "c_over_a": 1.324, "mean_u": 0.499, "least_and_most_buckling_of_a_column_A": [0.0, 0.03], "volume_per_cation_site_A3": 19.97, "by_element": {"Al": {"coordination": 4.1, "bond_A": 1.907, "bader_charge_e": 2.52}, "Mg": {"coordination": 4.6, "bond_A": 2.046, "bader_charge_e": 1.7}, "Hf": {"coordination": 4.6, "bond_A": 2.048, "bader_charge_e": 2.34}, "N": {"coordination": 4.1, "bond_A": 1.926, "bader_charge_e": -2.44}}, "mean_stress_in_the_plane_GPa": -11.4}, "gap_eV": {"r²SCAN+rVV10": 2.43, "HSE06": 3.19}}}}, "lowest_free_path_found": {"search": "PET-MAD relaxed 10 paths, towards 1 reversed state. The one that was kept, by its r²SCAN+rVV10 top, began as the route by the layered hexagonal structure, taken by single columns. It has 16 high summits in PET-MAD, of which r²SCAN+rVV10 refined 1.", "barrier_meV_per_formula_unit": {"r²SCAN+rVV10": 65.4, "r²SCAN": 64.2, "PBEsol": 61.7, "LDA": 63.0, "HSE06": 64.0}, "r²SCAN+rVV10": {"barrier_eV_per_cell": 3.14, "barrier_over_the_lowest_uniform_one": 0.49, "columns_at_the_top": {"under a fifth of the way": 9, "on their way": 2, "over four fifths of the way": 13}}, "top": {"r²SCAN+rVV10": {"a_A": 3.266, "c_A": 4.848, "c_over_a": 1.484, "mean_u": 0.5095, "least_and_most_buckling_of_a_column_A": [-0.54, 0.55], "volume_per_cation_site_A3": 22.4, "by_element": {"Al": {"coordination": 3.9, "bond_A": 1.91, "bader_charge_e": 2.5}, "Mg": {"coordination": 4.0, "bond_A": 2.094, "bader_charge_e": 1.7}, "Hf": {"coordination": 4.1, "bond_A": 2.069, "bader_charge_e": 2.36}, "N": {"coordination": 3.8, "bond_A": 1.93, "bader_charge_e": -2.42}}, "mean_stress_in_the_plane_GPa": 7.8}, "gap_eV": {"r²SCAN+rVV10": 2.85, "HSE06": 3.61}}}, "changes": {"from": "AlN with Mg on 8.33% of the cation sites and Hf on 8.33% of the cation sites, as a (0001) film at 0% biaxial strain", "the barrier to uniform reversal by the layered hexagonal structure, in meV per formula unit": {"r²SCAN+rVV10": -190.5, "r²SCAN": -187.7, "PBEsol": -183.0, "LDA": -190.4, "HSE06": -187.1, "methods_agree_on_the_sign": "yes"}, "the barrier on the lowest free path found, in meV per formula unit": {"r²SCAN+rVV10": -15.9, "r²SCAN": -14.0, "PBEsol": -17.1, "LDA": -18.9, "HSE06": -14.0, "methods_agree_on_the_sign": "yes"}, "the polarisation that reverses by the layered hexagonal structure, in μC/cm²": {"r²SCAN+rVV10": -17.1, "r²SCAN": -16.6, "PBEsol": -18.3, "LDA": -18.9, "methods_agree_on_the_sign": "yes"}}, "r²SCAN+rVV10_structure_at_the_top_by_the_layered_hexagonal_structure": {"cell_A": [[9.799, 0.0, 0.0], [0.0, 11.315, 0.0], [0.0, 0.0, 8.647]], "fractional_positions": {"Al": "0.0021 0.9994 0.9735; 0.1660 0.2451 0.9743; 0.0006 0.1628 0.2235; 0.1649 0.4106 0.2144; 0.9962 0.9994 0.4757; 0.1615 0.2461 0.4749; 0.9999 0.1648 0.7257; 0.1610 0.4093 0.7352; 0.0030 0.5028 0.9652; 0.1633 0.7570 0.9565; 0.0035 0.6713 0.2241; 0.1653 0.9238 0.2307; 0.9991 0.5019 0.4853; 0.1612 0.7559 0.4916; 0.9998 0.6675 0.7255; 0.1648 0.9232 0.7184; 0.3306 0.0014 0.9735; 0.4989 0.2461 0.9671; 0.3323 0.1678 0.2293; 0.4984 0.4052 0.2170; 0.5046 0.2440 0.4819; 0.3317 0.1652 0.7195; 0.3331 0.4954 0.9651; 0.4985 0.7556 0.9518; 0.4985 0.9281 0.2247; 0.5025 0.7576 0.4974; 0.5010 0.9248 0.7248; 0.8339 0.2469 0.9637; 0.6651 0.1620 0.2176; 0.6704 0.9989 0.4757; 0.8322 0.2447 0.4862; 0.6668 0.1622 0.7317; 0.8368 0.4155 0.7264; 0.6647 0.4992 0.9554; 0.8393 0.7517 0.9641; 0.8361 0.9212 0.2180; 0.6689 0.4990 0.4956; 0.8380 0.7542 0.4860; 0.6714 0.6701 0.7257; 0.8345 0.9195 0.7314", "Mg": "0.3332 0.0025 0.4752; 0.5042 0.4083 0.7329; 0.3311 0.6693 0.7282; 0.6671 0.9985 0.9742", "Hf": "0.3280 0.6700 0.2189; 0.3327 0.4921 0.4888; 0.8359 0.4131 0.2244; 0.6673 0.6717 0.2247", "N": "0.9999 0.0022 0.2237; 0.1621 0.2482 0.2219; 0.9973 0.1650 0.4760; 0.1510 0.4094 0.4729; 0.9982 0.0025 0.7250; 0.1632 0.2472 0.7267; 0.9985 0.1661 0.9728; 0.1638 0.4139 0.9751; 0.0117 0.5077 0.2232; 0.1566 0.7603 0.2230; 0.0001 0.6652 0.4773; 0.1557 0.9156 0.4745; 0.0007 0.5000 0.7268; 0.1555 0.7579 0.7248; 0.0018 0.6661 0.9716; 0.1654 0.9190 0.9741; 0.3305 0.0039 0.2187; 0.5009 0.2439 0.2234; 0.3312 0.1808 0.4733; 0.5143 0.4099 0.4688; 0.3307 0.0014 0.7298; 0.5008 0.2358 0.7249; 0.3314 0.1686 0.9752; 0.5007 0.4156 0.9790; 0.3319 0.4874 0.2195; 0.4980 0.7650 0.2241; 0.3330 0.6743 0.4743; 0.5091 0.9159 0.4760; 0.3229 0.4914 0.7270; 0.5108 0.7556 0.7246; 0.3319 0.6655 0.9724; 0.4897 0.9144 0.9726; 0.6693 0.9990 0.2299; 0.8342 0.2388 0.2248; 0.6700 0.1651 0.4744; 0.8348 0.4159 0.4797; 0.6711 0.9997 0.7191; 0.8342 0.2506 0.7245; 0.6685 0.1757 0.9742; 0.8359 0.4174 0.9705; 0.6557 0.4947 0.2235; 0.8451 0.7557 0.2255; 0.6687 0.6662 0.4794; 0.8352 0.9155 0.4747; 0.6779 0.5051 0.7268; 0.8359 0.7510 0.7239; 0.6681 0.6677 0.9701; 0.8445 0.9114 0.9740"}}, "run_times": ["one route's r²SCAN+rVV10 relaxations and elastic bands in our DFT code, with starts and steps from PET-MAD (96 atoms): 702 s on 8 vCPUs (AMD EPYC 9755).", "a search for paths with PET-MAD, and its r²SCAN+rVV10 saddles in our DFT code, 2 runs (96 atoms): 3,311 to 7,712 s each on 16 vCPUs (AMD EPYC 9755).", "r²SCAN+rVV10 single points in our DFT code, with a search for lower electronic states and Bader charges (96 atoms): 549 s on 8 vCPUs (AMD EPYC 9755).", "the phases, bands and saddle relaxed again in r²SCAN, in our DFT code, with steps from PET-MAD (96 atoms): 552 s on 8 vCPUs (AMD EPYC 9755).", "r²SCAN single points in our DFT code, with a search for lower electronic states (96 atoms): 197 s on 8 vCPUs (AMD EPYC 9755).", "the phases, bands and saddle relaxed again in PBEsol, in our DFT code, with steps from PET-MAD (96 atoms): 274 s on 8 vCPUs (AMD EPYC 9755).", "PBEsol single points in our DFT code, with a search for lower electronic states (96 atoms): 43 s on 8 vCPUs (AMD EPYC 9755).", "the phases, bands and saddle relaxed again in LDA, in our DFT code, with steps from PET-MAD (96 atoms): 261 s on 8 vCPUs (AMD EPYC 9755).", "LDA single points in our DFT code, with a search for lower electronic states (96 atoms): 53 s on 8 vCPUs (AMD EPYC 9755).", "HSE06 single points in our DFT code, with a search for lower electronic states (96 atoms): 25 s on one H100.", "r²SCAN+rVV10 single points in our DFT code, with a search for lower electronic states and Berry phases (96 atoms): 517 s on 8 vCPUs (AMD EPYC 9755).", "r²SCAN single points in our DFT code, with a search for lower electronic states and Berry phases (96 atoms): 460 s on 8 vCPUs (AMD EPYC 9755).", "PBEsol single points in our DFT code, with a search for lower electronic states and Berry phases (96 atoms): 110 s on 8 vCPUs (AMD EPYC 9755).", "LDA single points in our DFT code, with a search for lower electronic states and Berry phases (96 atoms): 88 s on 8 vCPUs (AMD EPYC 9755)."]}